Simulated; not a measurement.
{"formula": "SiO2", "space_group": "P4_32_12", "property": "phonon spectrum", "method": {"name": "harmonic phonons by finite displacements in r²SCAN", "program": "Our DFT code for the forces and phonopy 4.13 for the dynamical matrices, with our own scripts for the force constants, their interpolation and the sums", "known_error": "In our tests of r²SCAN, 11 of 136 crystals with a measured structure had an imaginary mode, and in 7 crystals whose lowest mode was at 20i to 73i cm⁻¹, VASP's lay within 9 cm⁻¹ of it. Those tests had phonopy's usual interpolation, and not this one, which hasn't been tested against measurement. It's least sure for the softest sound waves, which it can make too stiff or too soft, above all in layers, chains or molecules."}, "notes": ["The force constants are from frozen waves at 6 distinct wavevectors, on a superlattice that is at least 15 Å across.", "The LO–TO splitting is from Born charges and ε∞ found by perturbation theory in our DFT code with r²SCAN.", "The optical frequencies at Γ are without the shift of the longitudinal modes.", "The zone's boundary is listed only where a wave doubles the cell.", "A negative frequency is an imaginary one.", "The remaining notes are on the crystal's structure and ground state.", "A real form can lie above another if it is made at high pressure or temperature. DFT can also misrank two forms, as r²SCAN puts rutile above anatase, and hcp Co above bcc.", "The gap in r²SCAN is typically 20 to 30% too narrow, by our tests."], "caution": "Some of these results are doubtful; see the notes after them.", "values": {"has_imaginary_modes": true, "most_imaginary_frequency_cm-1": -41, "most_imaginary_at": "X", "highest_frequency_cm-1": 1285, "optical_frequencies_at_gamma_cm-1": [13, 31, 31, 33, 36, 58, 58, 100, 111, 111, 112, 121, 147, 156, 180, 180, 185, 201, 205, 209, 209, 220, 242, 262, 262, 279, 299, 299, 308, 308, 308, 314, 315, 315, 337, 359, 359, 360, 360, 375, 378, 385, 397, 397, 398, 398, 415, 415, 416, 417, 417, 420, 423, 424, 435, 435, 452, 463, 514, 514, 539, 598, 617, 617, 671, 671, 674, 679, 685, 772, 778, 778, 780, 783, 790, 798, 802, 802, 814, 814, 818, 1097, 1098, 1101, 1101, 1102, 1102, 1105, 1106, 1106, 1107, 1115, 1115, 1115, 1204, 1204, 1204, 1206, 1208, 1211, 1211, 1212, 1235, 1244, 1244], "highest_longitudinal_frequency_at_gamma_cm-1": 1285, "frequencies_at_zone_boundary_cm-1": {"X": [-41, -41, 41, 41, 71, 71, 82, 82, 87, 87, 103, 103, 127, 127, 150, 150, 161, 161, 196, 196, 208, 208, 220, 220, 229, 229, 257, 257, 273, 273, 285, 285, 305, 305, 312, 312, 331, 331, 340, 340, 363, 363, 374, 374, 388, 388, 402, 402, 408, 408, 413, 413, 430, 430, 436, 436, 442, 442, 449, 449, 514, 514, 535, 535, 576, 576, 602, 602, 704, 704, 724, 724, 772, 772, 781, 781, 783, 783, 794, 794, 797, 797, 812, 812, 1098, 1098, 1101, 1101, 1104, 1104, 1106, 1106, 1110, 1110, 1116, 1116, 1192, 1192, 1212, 1212, 1219, 1219, 1222, 1222, 1228, 1228, 1257, 1257], "M": [-19, -19, 38, 38, 77, 77, 100, 100, 106, 106, 128, 128, 137, 137, 179, 179, 186, 186, 193, 193, 199, 199, 221, 221, 234, 234, 242, 242, 258, 258, 281, 281, 286, 286, 296, 296, 332, 332, 341, 341, 358, 358, 372, 372, 401, 401, 412, 412, 416, 416, 426, 426, 432, 432, 440, 440, 440, 440, 442, 442, 518, 518, 526, 526, 558, 558, 594, 594, 712, 712, 760, 760, 769, 769, 778, 778, 780, 780, 785, 785, 787, 787, 804, 804, 1099, 1099, 1102, 1102, 1104, 1104, 1105, 1105, 1114, 1114, 1116, 1116, 1189, 1189, 1212, 1212, 1215, 1215, 1226, 1226, 1245, 1245, 1248, 1248], "A": [-17, -17, -17, -17, 89, 89, 89, 89, 127, 127, 127, 127, 142, 142, 142, 142, 194, 194, 194, 194, 207, 207, 207, 207, 240, 240, 240, 240, 272, 272, 272, 272, 295, 295, 295, 295, 346, 346, 346, 346, 364, 364, 364, 364, 398, 398, 398, 398, 424, 424, 424, 424, 433, 433, 433, 433, 445, 445, 445, 445, 500, 500, 500, 500, 597, 597, 597, 597, 718, 718, 718, 718, 778, 778, 778, 778, 786, 786, 786, 786, 802, 802, 802, 802, 1100, 1100, 1100, 1100, 1105, 1105, 1105, 1105, 1115, 1115, 1115, 1115, 1196, 1196, 1196, 1196, 1223, 1223, 1223, 1223, 1246, 1246, 1246, 1246], "Z": [-13, -13, 6, 6, 48, 48, 51, 51, 84, 84, 91, 91, 117, 117, 137, 137, 147, 147, 177, 177, 195, 195, 222, 222, 252, 252, 272, 272, 279, 279, 290, 290, 293, 293, 310, 310, 322, 322, 362, 362, 380, 380, 384, 384, 395, 395, 396, 396, 407, 407, 418, 418, 418, 418, 422, 422, 424, 424, 449, 449, 473, 473, 559, 559, 592, 592, 648, 648, 683, 683, 691, 691, 771, 771, 779, 779, 788, 788, 794, 794, 806, 806, 823, 823, 1098, 1098, 1099, 1099, 1104, 1104, 1105, 1105, 1110, 1110, 1116, 1116, 1186, 1186, 1206, 1206, 1207, 1207, 1221, 1221, 1226, 1226, 1272, 1272], "R": [-10, -10, 18, 18, 61, 61, 81, 81, 100, 100, 100, 100, 132, 132, 148, 148, 172, 172, 180, 180, 197, 197, 226, 226, 232, 232, 247, 247, 280, 280, 296, 296, 310, 310, 316, 316, 328, 328, 345, 345, 361, 361, 367, 367, 381, 381, 398, 398, 411, 411, 417, 417, 427, 427, 435, 435, 448, 448, 456, 456, 474, 474, 557, 557, 582, 582, 599, 599, 695, 695, 735, 735, 769, 769, 779, 779, 781, 781, 792, 792, 807, 807, 810, 810, 1100, 1100, 1100, 1100, 1104, 1104, 1104, 1104, 1113, 1113, 1115, 1115, 1196, 1196, 1202, 1202, 1209, 1209, 1220, 1220, 1238, 1238, 1258, 1258]}, "dispersion_cm-1": {"(ζ, 0, 0)": {"ζ = 0": [0, 0, 0, 13, 31, 32, 33, 36, 58, 58, 100, 111, 111, 112, 121, 147, 155, 181, 181, 185, "…", 1212, 1235, 1244, 1244, 1266], "ζ = 1/4*": [-36, -21, 17, 23, 36, 43, 57, 59, 78, 90, 103, 104, 120, 134, 144, "…", 1220, 1231, 1237, 1249, 1263], "ζ = 5/12*": [-42, -37, 32, 47, 54, 73, 77, 78, 84, 99, 101, 102, 121, 134, 143, "…", 1223, 1228, 1230, 1254, 1259], "ζ = 1/2": [-41, -41, 41, 41, 71, 71, 82, 82, 87, 87, 103, 103, 127, 127, 150, 150, 161, 161, 196, 196, 208, 208, 220, 220, 229, 229, 257, 257, 273, 273, "…", 1212, 1212, 1219, 1219, 1222, 1222, 1228, 1228, 1257, 1257]}, "(ζ, ζ, 0)": {"ζ = 0": [0, 0, 0, 13, 31, 32, 33, 36, 58, 58, 100, 111, 111, 112, 121, 147, 155, 181, 181, 185, "…", 1212, 1235, 1244, 1244, 1266], "ζ = 1/4*": [-33, -28, 4, 34, 36, 43, 58, 63, 96, 109, 110, 127, 129, 153, 156, "…", 1225, 1227, 1240, 1247, 1260], "ζ = 7/24*": [-33, -21, -3, 42, 44, 46, 61, 67, 101, 111, 122, 134, 135, 158, 160, "…", 1226, 1230, 1240, 1247, 1258], "ζ = 1/2": [-19, -19, 38, 38, 77, 77, 100, 100, 106, 106, 128, 128, 137, 137, 179, 179, 186, 186, 193, 193, 199, 199, 221, 221, 234, 234, 242, 242, 258, 258, "…", 1212, 1212, 1215, 1215, 1226, 1226, 1245, 1245, 1248, 1248]}, "(0, 0, ζ)": {"ζ = 0": [0, 0, 0, 13, 31, 31, 33, 36, 58, 58, 100, 111, 111, 112, 122, 147, 156, 180, 180, 185, 201, "…", 1211, 1211, 1212, 1235, 1244, 1244, 1285], "ζ = 5/24*": [-15, 9, 15, 17, 21, 36, 42, 45, 65, 70, 96, 111, 116, 124, 131, "…", 1218, 1233, 1234, 1256, 1283], "ζ = 1/4*": [-15, 6, 14, 20, 23, 37, 44, 49, 68, 72, 95, 112, 118, 127, 129, "…", 1219, 1232, 1232, 1259, 1282], "ζ = 1/2": [-13, -13, 6, 6, 48, 48, 51, 51, 84, 84, 91, 91, 117, 117, 137, 137, 147, 147, 177, 177, 195, 195, 222, 222, 252, 252, 272, 272, 279, 279, "…", 1206, 1206, 1207, 1207, 1221, 1221, 1226, 1226, 1272, 1272]}}, "density_of_states": {"bin_width_cm-1": 100, "percent_of_modes": [7, 10, 11, 13, 14, 4, 3, 11, 3, 0, 2, 11, 9], "percent_imaginary": 1.7}, "mean_frequency_cm-1": null, "zero_point_energy_meV_per_atom": null, "vibrational_entropy_J_per_K_mol_atoms": null, "isochoric_heat_capacity_J_per_K_mol_atoms": null}, "measured": ["Measured on SiO2 (P42/mnm): highest zone-centre phonon 966.2 cm⁻¹ (Raman).", "Measured on SiO2 (rutile (stishovite), P42/mnm): highest zone-centre phonon 967 cm⁻¹ (Raman scattering)."], "structure": {"cell": {"a": 7.527, "c": 8.645}, "sites": [["Si", "4a", 0.085, 0.085, 0], ["Si", "8b", 0.1194, 0.6749, 0.999], ["O", "8b", 0.0576, 0.3753, 0.404], ["O", "8b", 0.1191, 0.8836, 0.4521], ["O", "8b", 0.1359, 0.2057, 0.1469]], "relaxed_in": "r²SCAN", "starting_structure": "a measured one from the Crystallography Open Database"}, "ground_state": {"method": "r²SCAN", "program": "our DFT code", "energy_above_hull_meV_per_atom": 11, "magnetic_order": "none"}, "notes_on_the_results": {"notes": ["For the interpolation, each force constant, apart from the dipoles' part, which is summed by Ewald's method, is shared among its pair's periodic images, with weights that fall as the seventh power of their distance, and the shares are then adjusted to meet Born and Huang's conditions of rotational invariance and zero stress. That leaves the modes at the superlattice's own wavevectors as they were calculated.", "There are imaginary modes at 5 of the 6 wavevectors that were calculated. The lowest calculated mode is 41i cm⁻¹ at X. It has 88% of its kinetic energy on O and 12% on Si. O moves furthest. So the crystal would distort at 0 K, unless zero-point motion prevents it. Heat can make such a structure stable, which harmonic phonons can't show.", "The sums over the modes don't count as values, since they need every mode to be real. With every imaginary mode, which is 1.7% of all, taken as a real one of the same size, the sums over the zone give a mean frequency of 560 cm⁻¹, a zero-point energy of 104.1 meV per atom, and at 298 K an entropy of 16.0 and a heat capacity of 14.9 J/(K·mol of atoms). The lowest gap in the spectrum runs from 760 to 769 cm⁻¹.", "The dispersion's lines are in the reciprocal axes of the conventional cell, and run from Γ up to the wave that doubles the primitive cell. A point with * is interpolated, which is least sure for the lowest branches, and can make a real mode imaginary, or an imaginary one real. At ζ = 0 the longitudinal modes have their shift for that direction. A mode with * that lies below the lowest calculated one may be the interpolation's own error. Only the lowest and the highest modes are listed, and … stands for the rest.", "The remaining notes are on the crystal's structure and ground state.", "The crystal lies 11 meV per atom above another structure of this formula, a measured one (COD 9005017) in space group P3_221."]}, "run_times": {"this_property": ["Our DFT code, r²SCAN single point (36 atoms, 32 k-points): 15 s on 4 vCPUs (AMD EPYC).", "Our DFT code, r²SCAN single point, 124 runs: from 11 s (36 atoms, 32 k-points) to 87 s (72 atoms, 16 k-points) on 16 vCPUs, summing to 69 min.", "Our DFT code, r²SCAN DFPT permittivity and Born charges with their ground state (36 atoms, 3×3×3 k-mesh): 66 s on 16 vCPUs (AMD EPYC).", "phonopy, phonon spectrum and thermal properties from given force constants (36 atoms): 5 s on 4 vCPUs (AMD EPYC).", "phonopy, phonon spectrum and thermal properties from given force constants (36 atoms): 75 s on 1 vCPU (Intel Xeon).", "phonopy, phonon density of states from given force constants (36 atoms): 7 s on 1 vCPU (Intel Xeon).", "phonopy, phonon dispersion from given force constants (36 atoms): 2 s on 1 vCPU (Intel Xeon).", "Together these used 19 vCPU-hours."]}}